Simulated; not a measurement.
{"property": "core-level binding energies and their shifts (XPS)", "surface": "bare α-Al₂O₃(0001)", "species": "HNEt2 (diethylamine), adsorbed whole. Its N is bonded to 1 Al of the surface.", "structure_from": "r²SCAN+rVV10 in our DFT code relaxed it, after a search with a learned potential. It's the lowest structure found in which the adsorbate stays whole, and its reactions, which may lead lower, weren't searched for. In that functional it lies at -2.29 eV from the clean slab and the free adsorbate.", "series": ["Core levels after adsorption of the secondary amines on bare α-Al₂O₃(0001), changing the alkyl groups", "Core levels after adsorption of HNEt2 on bare oxides, changing the oxide", "Core levels after adsorption of HNEt2 on α-Al₂O₃(0001), changing how the surface is ended"], "slab": "The slab was cut from the bulk crystal, with 4 Al–O₃–Al layers, of which the lowest is held. Its back is bare and relaxed. Here its cell has 56 Al, 84 O, 4 C, N and 11 H in all, on 1.37 nm², which makes 0.73 of the added species per nm².", "definition": "A binding energy is the energy that takes one electron out of that atom's core shell, with the other electrons relaxed and the nuclei held, as in the main line of an X-ray photoelectron spectrum (XPS). It counts from the clean face's vacuum level, with the substrate's own lines held where they are on the clean face, as spectra are aligned in practice. A measured spectrum counts from the sample's Fermi level, and so lies several eV lower, so it's the distances between the lines here, the substrate's included, that compare with one. A shift is this line less the other, so that a positive one is a higher binding energy. Its initial-state part is the change in the depth of the shell's Kohn–Sham level without a hole, and its final-state part is the rest, which is negative where the hole is better screened. Satellites, multiplets and vibrations are left out.", "method": "Plane-wave PAW DFT in VASP 6.6.1, in r²SCAN, HSE06 and PBEsol, all on that one structure, with a cutoff of 450 eV, real-space projectors, Gaussian smearing of 0.05 eV, the Γ point, and the Coulomb kernel cut off across the vacuum. The PAW files are Al_GW, O, C, N_GW and H. Each energy is the difference of two self-consistent total energies, with and without the hole (ΔSCF). The hole is spherical and has no spin, and the rest of the core is frozen. The runs have no spin. The electron leaves the slab. Our own classical correction turns the thin slab, with a hole in every cell, into a thick solid with one hole. It treats the hole as a charge in a layered dielectric (after Komsa and Pasquarello, Phys. Rev. Lett. 110, 095505, 2013), whose permittivity is the slab's own answer to a field in r²SCAN. With a hole the bands' fillings are held, with few or no empty bands, so VASP's warnings of too few bands and of their order are expected. The energy is minimised until a step gains under 3 meV, or for at most 16 steps (twice, if those still gain over 30), in PBEsol from the ground state's orbitals, and then in each other functional from the last one's. That aims at the state which grows out of the ground state, though where the hole pulls an empty level down, electrons can drift into it. Charges are Bader's, from critic2, and count the hole's own. They're only a rough guide to a shift, since a hole makes its atom's basin swell, and the border between two atoms of one element moves easily. So a species' gain of Bader electrons overstates what the hole draws from the slab, most of all where its atom is bonded to the surface. A bond here is a distance within about 0.4 Å of the sum of two covalent radii.", "scale": "The calculation gives only differences, so each functional is made to match one measured line of each element, which no shift depends on: N 1s at 405.52 eV in NH3 gas (as given by Jana and Herbert, 2023); C 1s at 290.84 eV in CH4 gas (as given by Wang and Chong, 2025); Al 2p3/2 at 72.7 eV from the Fermi level in aluminium (as given by Preobrajenski et al., 2021), with HSE06 made to match r²SCAN on AlCl3 gas instead; O 1s at 539.9 eV in H2O gas (as given by Ozaki et al., 2016). ", "known_errors": "Our lab check was on OH, water and small molecules on oxides, half of them on TiO₂. r²SCAN missed 14 measured shifts between two lines of one element in one sample by 0.30 eV on average, or 11% of their mean size (HSE06 by 0.31 eV and PBEsol by 0.29 eV), and by 1.1 at most, and had the right sign in 14 of the 14 of 0.2 eV or more. It missed 4 distances between lines of unlike elements by 0.34 eV on average, or 0.16% (HSE06 by 0.26 eV and PBEsol by 0.53 eV), and by 0.5 at most. That met our own marks. The scale of Al is set in a metallic crystal, and carries over to other materials less well. On such scales r²SCAN's binding energies of gases were off from measurements by -0.1 to +0.1 eV for Sn, -1.2 to -0.3 eV for Ti, -1.1 to -0.3 eV for Cr, +0.3 to +0.4 eV for Fe and +0.2 to +0.9 eV for Co (at most 0.3%), and no other element was tested. A distance between such a line and another element's has that error too, and shifts between like compounds should be surer. On the molecules by which we chose the PAW files, r²SCAN's shifts differed on average from those of all-electron PySCF, whose whole core relaxes, by 0.04 eV for N (1%; 8 molecules; 0.02 eV in the final-state part alone), 0.05 eV for C (1%; 10 molecules; 0.03 eV in the final-state part alone), 0.15 eV for Al (6%; 6 molecules; 0.09 eV in the final-state part alone) and 0.03 eV for O (2%; 8 molecules; 0.05 eV in the final-state part alone). In tests on a few insulators and semiconductors, a line moved by 0.03 eV on average and 0.16 at most with the holes twice as far apart, at the same coverage (21 holes, in PBEsol); by 0.03 eV on average and 0.10 at most with a thicker slab (9 holes, in PBEsol); by 0.01 eV on average and 0.08 at most with a finer k-mesh (15 holes, in PBEsol); by 0.03 eV on average and 0.13 at most with a cutoff of 600 eV and exact projectors (9 holes, in r²SCAN). Between our thin slabs of one compound, the distance of the substrate's own lines from each other varies by up to about 0.4 eV (0.7 in SrTiO₃). No shift of a surface species from a free molecule was checked against measurements, and such a one also has the error of the face's vacuum level. The lines are for this coverage, and include the field of the species in the other cells. In three PBEsol tests outside metals, a quarter of the coverage moved a line by 0.14 to 0.37 eV, or 14 to 27% of the species' change to the vacuum level. A line also depends on its structure: bonds 0.02 Å shorter moved one molecule's Hf 4f by 0.22 eV.", "substrate": {"about": "Its own lines are of a hole on one atom near the clean slab's middle, which is only 3 Å under its outermost atoms, moved by their initial-state shifts to the mean of that element's atoms there.", "binding_energy_eV": {"Al 2p3/2": {"r²SCAN": 78.69, "HSE06": 78.57, "PBEsol": 78.47}, "O 1s": {"r²SCAN": 535.34, "HSE06": 535.24, "PBEsol": 535.46}}, "electronic_permittivity_in_the_slab's_middle_in_r²SCAN": 3.2, "change_of_the_vacuum_level_from_the_clean_face's_in_r²SCAN_eV": -0.69}, "lines": [{"line": "N 1s", "atom": "N1", "which_is": "N in HNEt2, bonded to H and 2 C, and to Al of the surface", "atoms_like_it_with_itself": 1, "bond_lengths_ang": {"H": [1.02], "C": [1.49, 1.5], "surface Al": [1.97]}, "height_over_the_clean_face's_outermost_heavy_atom_ang": 2.3, "binding_energy_eV": {"r²SCAN": 405.82, "HSE06": 405.89, "PBEsol": 405.89}, "shifts": [{"from": "free HNEt2's N bonded to H and 2 C", "eV": {"r²SCAN": 1.38, "HSE06": 1.42, "PBEsol": 1.35}, "initial-state_part_in_r²SCAN_eV": 2.45, "final-state_part_in_r²SCAN_eV": -1.07}], "in_r²SCAN": {"bader_charge_without_and_with_the_hole_e": [-1.27, -1.24], "species'_gain_of_bader_electrons_with_the_hole": 0.11, "correction_for_the_hole's_images_already_included_eV": 2.55}}, {"line": "C 1s", "atom": "C2", "which_is": "C in HNEt2, bonded to 2 H, N and C", "atoms_like_it_with_itself": 2, "bond_lengths_ang": {"H": [1.09, 1.1], "N": [1.5], "C": [1.52]}, "height_over_the_clean_face's_outermost_heavy_atom_ang": 2.8, "binding_energy_eV": {"r²SCAN": 291.54, "HSE06": 291.59, "PBEsol": 291.54}, "shifts": [{"from": "free HNEt2's C bonded to 2 H, N and C", "eV": {"r²SCAN": 0.3, "HSE06": 0.32, "PBEsol": 0.25}, "initial-state_part_in_r²SCAN_eV": 1.2, "final-state_part_in_r²SCAN_eV": -0.9}], "in_r²SCAN": {"bader_charge_without_and_with_the_hole_e": [0.32, -0.77], "species'_gain_of_bader_electrons_with_the_hole": 0.08, "range_of_the_like_atoms'_initial-state_shifts_from_this_one_eV": [0.0, 0.05], "correction_for_the_hole's_images_already_included_eV": 2.61}}, {"line": "C 1s", "atom": "C3", "which_is": "C in HNEt2, bonded to 3 H and C", "atoms_like_it_with_itself": 2, "bond_lengths_ang": {"H": [1.09, 1.09, 1.09], "C": [1.52]}, "height_over_the_clean_face's_outermost_heavy_atom_ang": 2.9, "binding_energy_eV": {"r²SCAN": 290.22, "HSE06": 290.24, "PBEsol": 290.21}, "shifts": [{"from": "free HNEt2's C bonded to 3 H and C", "eV": {"r²SCAN": -0.32, "HSE06": -0.32, "PBEsol": -0.37}, "initial-state_part_in_r²SCAN_eV": 0.59, "final-state_part_in_r²SCAN_eV": -0.91}], "in_r²SCAN": {"bader_charge_without_and_with_the_hole_e": [0.02, -1.12], "species'_gain_of_bader_electrons_with_the_hole": 0.07, "range_of_the_like_atoms'_initial-state_shifts_from_this_one_eV": [0.0, 0.05], "correction_for_the_hole's_images_already_included_eV": 2.61}}, {"line": "Al 2p3/2", "atom": "Al4", "which_is": "surface Al bonded to 3 O, and to N of the species", "atoms_like_it_with_itself": 1, "bond_lengths_ang": {"O": [1.72, 1.72, 1.72], "species N": [1.97]}, "height_over_the_clean_face's_outermost_heavy_atom_ang": 0.3, "binding_energy_eV": {"r²SCAN": 78.18, "HSE06": 78.12, "PBEsol": 78.09}, "shifts": [{"from": "the substrate's own line", "eV": {"r²SCAN": -0.51, "HSE06": -0.45, "PBEsol": -0.38}, "initial-state_part_in_r²SCAN_eV": -0.82, "final-state_part_in_r²SCAN_eV": 0.31}], "in_r²SCAN": {"bader_charge_without_and_with_the_hole_e": [2.46, 2.94], "correction_for_the_hole's_images_already_included_eV": 2.29}}], "agreement_of_the_functionals": {"shifts_whose_sign_they_agree_on": 4, "shifts_whose_sign_they_disagree_on": 0, "their_mean_span": "0.08 eV, or 13% of the shifts' mean size"}, "clean_face's_top_atoms'_binding_energies_in_r²SCAN_eV": ["Al bonded to 3 O, 0.0 Å deep: 79.04", "Al bonded to 6 O, 1.0 Å deep: 78.19", "Al bonded to 6 O, 1.3 Å deep: 78.65"], "structure": {"about": "In Å, with z along the outward normal. The atoms with lines are numbered, and the rest of the species and the slab's nearest atoms follow.", "cell_ang": [[12.576, 0.0, 0.0], [-6.288, 10.891, 0.0], [0.0, 0.0, 21.0]], "atoms": ["N1 0.00 0.00 0.00", "C2 1.22 0.68 0.54", "C3 1.08 2.19 0.57", "Al4 -0.09 0.11 -1.97", "C -2.33 -0.66 0.58", "C -1.24 0.38 0.74", "H -2.65 -0.73 -0.46", "H -1.99 -1.64 0.92", "H -3.19 -0.38 1.19", "H -1.57 1.34 0.36", "H -0.98 0.50 1.80", "H 0.14 -1.00 0.14", "H 2.05 0.39 -0.10", "H 1.41 0.29 1.55", "H 2.04 2.63 0.87", "H 0.83 2.58 -0.41", "H 0.34 2.52 1.30", "O 1.45 -0.47 -2.47", "O -0.35 1.74 -2.46", "O -1.36 -0.93 -2.48", "O -3.95 -1.34 -2.45", "O 2.21 2.15 -2.44", "O 0.59 4.17 -2.44", "O -3.00 1.07 -2.43", "Al -0.97 -2.46 -3.31", "Al -1.86 2.16 -3.31", "Al 2.58 0.62 -3.32", "O 0.53 -2.89 -2.43", "O -1.61 0.74 -4.62", "O 1.22 1.11 -4.62", "O 0.13 -1.53 -4.62", "O 4.11 0.21 -2.44", "Al -3.68 -3.01 -2.37", "Al 1.69 -1.95 -3.59", "Al 0.80 2.67 -3.60", "Al -2.75 -0.41 -3.60", "Al 3.51 3.22 -2.38", "Al -0.99 4.77 -2.36", "Al -0.09 0.10 -5.46", "O -2.09 -3.58 -2.45"]}, "run_times": ["the ground state of a slab in VASP, in PBEsol and then r²SCAN and then HSE06, with its answer to a field (156 atoms): 1,210 s on 16 vCPUs (Intel Xeon).", "a core hole of a slab in VASP, in PBEsol and then r²SCAN and then HSE06, 4 runs (156 atoms): 689 to 1,387 s each on 16 vCPUs (AMD EPYC, Intel Xeon)."]}